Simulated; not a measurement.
{"formula": "RbBr2F", "space_group": "P4/mmm", "property": "refractive index and optical absorption", "method": {"name": "r²SCAN+rVV10 by independent particles, moved to HSE06's gap, without excitons, local fields, phonons or spin–orbit coupling", "program": "dft", "known_error": "In our tests on 54 crystals with direct gaps over 1.2 eV, it missed the refractive index measured below the gap by 3% on average, while Abbe numbers were about a quarter too high, and absorption near the edge was often only half the measured."}, "notes": ["Local fields, which are strong in a molecule or a molecular ion, would lower the index most along its bonds, and can halve the birefringence.", "The onsets share the error of HSE06's gap. In our tests on 150 semiconductors to which it gave 1 to 4 eV, HSE06 missed the measured gap by 0.3 eV on average, and was up to about 1 eV too narrow in ionic ones.", "The remaining notes are on the crystal's structure and ground state.", "The gap of a halide in r²SCAN+rVV10 is typically 25 to 35% too narrow, by our tests."], "structure": {"cell": {"a": 3.97, "c": 7.303}, "sites": [["Rb", "1a", 0, 0, 0], ["Br", "2h", 0.5, 0.5, 0.3385], ["F", "1c", 0.5, 0.5, 0]], "relaxed_in": "r²SCAN+rVV10", "starting_structure": "a calculated one, made by putting other elements into a structure from the Materials Project or the Crystallography Open Database and relaxing it with the learned potential PET-OMat"}, "values": {"refractive_index_at_long_wavelengths": 1.82, "electronic_permittivity": 3.45, "refractive_index_at_589_nm": 1.89, "refractive_index_at_589_nm_by_polarisation": {"across c": 1.56, "along c": 2.54}, "birefringence_at_long_wavelengths": 0.805, "birefringence_at_589_nm": 0.974, "abbe_number": 15, "onset_of_direct_absorption_at_1_per_μm_eV": 4.02, "onset_above_band_gap_eV": 1.26, "onset_of_direct_absorption_at_10_per_μm_eV": 4.12, "direct_absorption_at_589_nm_per_μm": 0, "efficiency_of_an_ideal_solar_cell_0.5_μm_thick_by_direct_absorption_percent": 0.8}, "ground_state": {"method": "r²SCAN+rVV10", "program": "dft", "energy_above_hull_meV_per_atom": 5, "magnetic_order": "none"}, "notes_on_the_results": {"notes": ["Every transition is moved up by 0.98 eV, which makes the least direct gap 2.89 eV, as in HSE06. The band gap in HSE06 is 2.76 eV, and without phonons nothing is absorbed between the two.", "The transition across r²SCAN+rVV10's least direct gap, at Z, is weak: its Kane energy 2|p|²/m is 0.04 eV, as a mean over polarisations (0.07 across c and 0.00 along c). That is summed over the 2 transitions within about 0.03 eV of the lowest. The first transition at that point whose mean Kane energy is 1 eV or more lies 1.15 eV higher.", "Direct absorption that is under 1 per μm, but can still matter in a thick piece, begins at the least direct gap of 2.89 eV.", "Some polarisation reaches 1 per μm at 4.01 eV, and at 5.34 eV all of them do, a spread of 1.33 eV. By axis, it is first reached at 5.34 eV across c and 4.01 eV along c.", "Up to 10 eV, the mean ε₂, smoothed by 0.1 eV, has peaks of 11 at 4.4 eV and 3.7 at 8.7 eV.", "The mean indices, the absorption, its onsets and the efficiency are from n and k averaged over the three principal polarisations, whose permittivities are the eigenvalues of the complex tensor. The electronic permittivity is the mean of those eigenvalues in the static limit, and so needn't be the mean index squared.", "Sunlight (AM1.5G) offers 3.4 mA/cm² above the band gap of 2.76 eV, of which a film 500 nm thick on a mirror, with no reflection at its front, absorbs 0.4 by direct transitions. With only the radiative loss of a perfect absorber with that gap, a film's efficiency would be 0.8%."]}, "run_times": {"this_property": ["HSE06 single point with band energies (4 atoms, 72 k-points, bands at 2 k-points): 6 s on 16 vCPUs (Intel Xeon).", "r²SCAN+rVV10 single point with independent-particle optics (4 atoms, 150 k-points, 75-point k-mesh for the optics, 37 bands, k·p interpolation between the k-points): 13 s on 4 vCPUs (AMD EPYC).", "r²SCAN+rVV10 single point with independent-particle optics (4 atoms, 150 k-points, 1 k-point for the optics, 9 empty bands): 5 s on 4 vCPUs (AMD EPYC).", "Together these used 2.8 vCPU-minutes."]}}